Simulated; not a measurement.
{"formula": "ZrPdSn", "space_group": "Pnma", "property": "band gap", "method": {"name": "HSE06, without phonons or spin–orbit coupling, but for the values that name the coupling", "program": "dft", "known_error": "In our tests HSE06 closed several narrow gaps, of up to 0.3 eV, and an optical one of 0.75 eV. A zero can also be false where the real crystal has a lower symmetry."}, "caution": "The crystal's structure or ground state is in some doubt; see the notes after the results.", "structure": {"cell": {"a": 6.993, "b": 4.255, "c": 7.987}, "sites": [["Zr", "4c", -0.0248, 0.25, 0.1997], ["Pd", "4c", 0.3632, 0.25, 0.9363], ["Sn", "4c", 0.2513, 0.25, 0.6137]], "relaxed_in": "r²SCAN", "starting_structure": "a guess, made by putting other elements into another crystal's structure, and relaxing or resizing it with learned potentials"}, "values": {"band_gap_eV": 0.0, "band_gap_with_spin_orbit_eV": 0.0}, "ground_state": {"method": "r²SCAN", "program": "dft", "energy_above_hull_meV_per_atom": 139, "band_gap_eV": 0.0, "band_gap_with_spin_orbit_eV": 0.0, "magnetic_order": "none"}, "notes_on_the_results": {"notes": ["The valence and conduction bands overlap, by at least 0.29 eV.", "When HSE06 is made self-consistent with spin–orbit coupling, any gap is still under 0.05 eV.", "The remaining notes are on the crystal's structure and ground state.", "The crystal's relaxation moved far from the starting structure.", "The crystal lies 139 meV per atom above another structure of this formula, one from the Materials Project in space group F-43m."]}, "run_times": {"this_property": ["HSE06 single point with band energies (12 atoms, 72 k-points, bands at 13 k-points): 73 s on 16 vCPUs (Intel Xeon).", "HSE06+SOC single point with band energies (12 atoms, 72 k-points, bands at 3 k-points): 5.2 min on 32 vCPUs (Intel Xeon).", "Together these used 3.1 vCPU-hours."]}}